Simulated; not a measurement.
{"formula": "Ca3Au5", "space_group": "P-62m", "property": "optical response and colour of a metal", "method": {"name": "r²SCAN", "program": "dft", "known_error": "In our tests on 21 metals, its reflectance near 633 nm missed the measured one by 4 percentage points in the median, but by 19 to 28 in copper, TiN and AuAl₂, and in an earlier test by 38 in VN."}, "notes": ["The spectrum is that of independent particles, without local fields or spin–orbit coupling. The free electrons' damping isn't calculated, but taken as 0.1 eV. The transitions between bands are smeared by 0.1 eV, and their lifetimes, which would smooth peaks and dips, are left out.", "A reflectance is a flat surface's at normal incidence, and the colour is that of its mirror reflection in daylight. They and ε are means over polarisations. The film is free-standing and has that mean ε, and the sunlight is AM1.5G. The sphere is far smaller than the wavelength, and a value for a range is a mean over photon energy. The dip is the lowest clear local minimum from 390 to 750 nm, and its place is only rough.", "r²SCAN puts the filled d bands of Au too high, so any transitions from them begin too low, in a true metal by some tenths of an eV.", "The lowest plasmon is taken as the first energy at which ε₁ rises through zero with an ε₂ under 2, or under 5 if that zero is sharp. The strongest peak of energy loss can lie far higher. Over 8 eV ε₁ often grazes zero, so the plasmon can be many eV wide, and another zero could have counted. Its energy hasn't been tested against measurement."], "structure": {"cell": {"a": 7.27, "c": 3.979}, "sites": [["Ca", "3f", 0.3752, 0, 0], ["Au", "2d", "1/3", "2/3", 0.5], ["Au", "3g", 0.7677, 0, 0.5]], "relaxed_in": "r²SCAN", "starting_structure": "a calculated one, made by putting other elements into a structure from the Materials Project or the Crystallography Open Database and relaxing it with the learned potential PET-OMat"}, "values": {"unscreened_plasma_energy_of_free_electrons_eV": 4.97, "least_unscreened_plasma_energy_over_polarisations_eV": 4.81, "polarisation_of_plasmon_and_onset": "none, as they are those of the mean ε", "lowest_plasmon_eV": 9.94, "interband_onset_eV": null, "reflectance_percent": {"450 nm": 55, "550 nm": 55, "633 nm": 57, "650 nm": 58}, "permittivity_at_633_nm": {"ε1": -9.2, "ε2": 11}, "dip_in_reflectance": {"wavelength_nm": 580, "reflectance_percent": 54}, "interband_ε2": {"0.5 eV": 42, "0.75 eV": 22, "1 eV": 19, "1.25 eV": 27, "1.5 eV": 23, "2 eV": 11, "3 eV": 4.1, "5 eV": 5.7}, "plasmonic_quality_−ε1/ε2_at_633_nm": 0.81, "colour_CIELAB": {"L*": 79, "a*": -2, "b*": 2, "C*": 2}, "sunlight_absorbed_by_an_opaque_piece_percent": 37, "daylight_through_a_10_nm_film_percent": 38, "width_of_hyperbolic_range_eV": 0.0, "absorption_of_a_small_sphere_in_water_um2_per_um3": {"400 to 700 nm": 28, "700 to 1350 nm": 9.0}, "mean_interband_ε2_from_800_to_2500_nm": 24}, "ground_state": {"method": "r²SCAN", "program": "dft", "energy_above_hull_meV_per_atom": 0, "magnetic_order": "none"}, "notes_on_the_results": {"notes": ["The free electrons' plasma energy is 4.97 eV (5.1 across c and 4.8 along c). The mean ε₁ first rises through zero at 3.39 eV, but with an ε₂ of 4.8 that is too damped to count as a plasmon. With such a loss a zero counts only if its width is under a fifth of its energy, and this one's width is more than that energy. The lowest zero that is sharp, or has little loss, is the plasmon at 9.94 eV.", "Up to 8 eV, the mean ε₂ of the transitions between bands has local peaks of 29 at 1.3 eV and 6.0 at 4.9 eV. It is already over 1 at 0.3 eV, the lowest energy that is looked at, so no onset is given. A clear window, in which it stays under 1 just above the plasmon, is looked for only where the plasmon lies under 5 eV.", "At 633 nm, by axis, ε is −14 + 15i across c and −0.02 + 4.0i along c. Depending on the polarisation, it reflects 71% across c and 28% along c, a contrast of 43 points.", "The absorption of a small sphere of it in water has no strong, clear peak between 0.5 and 5 eV, but rises to 71 μm² per μm³ by 5 eV. The sphere's plasmon needs ε₁ near −3.5 and a small ε₂.", "From 1.97 eV to 5.40 eV, ε₁ is negative for one polarisation and positive for another, and that is the widest of several such stretches. But to count as hyperbolic it has to be larger in size than ε₂ in both, and no such range is 0.05 eV wide. Within that stretch it comes nearest at 3.05 eV, where ε is −3.6 + 4.7i across c and 2.5 + 3.3i along c."]}, "run_times": {"this_property": ["r²SCAN single point with independent-particle optics (8 atoms, 396 k-points, 67 empty bands, k·p interpolation between the k-points): 44 min on 4 vCPUs (AMD EPYC)."]}}